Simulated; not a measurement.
{"formula": "CoSbS", "space_group": "Pmn2_1", "property": "orbital make-up of the electronic states", "method": {"name": "r²SCAN, with Löwdin's projections of the states", "program": "our DFT code", "known_error": "In our tests on 61 crystals, our DFT code and VASP agreed within 0.05 eV on a centre and 1 point on a share nine times in ten, but another choice of orbitals often changes a share by 10 to 60% of itself, and typically moves a centre by 0.1 eV, or by 0.3 for an early metal's d and 0.7 for a metal's p."}, "notes": ["Our DFT code projects the states on free atoms' orbitals, made orthogonal by Löwdin's method, and our own script averages over energy, so counts and shares are approximate.", "A shell's centre is the mean energy of the middle 80% of its filled states, over all its element's atoms, and its marks are the means around their 10% and 90% points. Its count includes its share of the bonds, so a formally empty shell has one too.", "Energies are from the Fermi level, and states are counted down to −12 eV, or −17 for Sb 5s, Sb 5p and S 3p. A shell may have gaps between its marks, so its centre is a mean and needn't be a level. Weight in a distant band can pull a mark far out, and the centre too.", "Densities of states are of both spins, and are converged to about 5%, except beside narrow peaks and in dips. Those at the Fermi level are averaged over about 0.1 eV, so beside a steep edge they take in its tail.", "The rest of the states lies in shells that aren't named, such as most elements' outer s, or in no orbital, as between the atoms. Most metals' empty p shells aren't projected on, so their neighbours' counts and shares take in part of that weight.", "These states are calculated without spin–orbit coupling, which would split Sb 5p.", "The remaining notes are on the crystal's structure and ground state.", "A real form can lie above another if it is made at high pressure or temperature. DFT can also misrank two forms, as r²SCAN puts rutile above anatase, and hcp Co above bcc."], "caution": "The crystal's structure or ground state is in some doubt; see the notes after the results.", "values": {"filled_shells": {"Co 3d": {"electrons_per_atom": 7.9, "centre_eV": -2.11, "lower_mark_eV": -4.3, "upper_mark_eV": -1.2}, "Sb 5s": {"electrons_per_atom": 1.7, "centre_eV": -9.79, "lower_mark_eV": -12.6, "upper_mark_eV": -5.0}, "Sb 5p": {"electrons_per_atom": 3.1, "centre_eV": -4.05, "lower_mark_eV": null, "upper_mark_eV": -1.5}, "S 3p": {"electrons_per_atom": 4.6, "centre_eV": -4.69, "lower_mark_eV": -7.3, "upper_mark_eV": -1.9}}, "states_at_the_fermi_level_per_eV_per_atom": 0.044, "mean_states_per_eV_per_atom_in_ranges_from_the_fermi_level": {"−1.5 to 0 eV": 0.55, "−0.3 to 0 eV": 0.052, "0 to 0.3 eV": 0.1, "0 to 1.5 eV": 0.45}, "shares_at_the_fermi_level_percent": {"Co 3d": 63, "S 3p": 16, "Sb 5p": 9, "Sb 5s": 6, "the rest": 5}, "states_at_the_fermi_level_per_eV_per_atom_of_its_element": {"Co 3d": 0.083, "Sb 5s": 0.008, "Sb 5p": 0.012, "S 3p": 0.022}}, "structure": {"cell": {"a": 3.624, "b": 4.844, "c": 5.817}, "sites": [["Co", "2a", 0, 0.2199, 0], ["Sb", "2a", 0, 0.4638, 0.3736], ["S", "2a", 0, 0.0433, 0.6351]], "relaxed_in": "r²SCAN", "starting_structure": "a measured one from the Crystallography Open Database"}, "ground_state": {"method": "r²SCAN", "program": "our DFT code", "energy_above_hull_meV_per_atom": 10, "magnetic_order": "none"}, "notes_on_the_results": {"notes": ["Part of Sb 5p lies far down, among the s bands, which pull its lower mark down to −9.1 eV, so that isn't given as a value.", "Within 1.5 eV of the Fermi level the density of states, per eV and atom and averaged over about 0.1 eV, is highest (2.10) at the lower end of that range. Within 1.5 eV of the Fermi level it is lowest (0.033) at −0.05 eV.", "The remaining notes are on the crystal's structure and ground state.", "The crystal lies 10 meV per atom above another structure of this formula, a measured one (COD 9004094) in space group Pbca.", "The ground state's bands, in r²SCAN, touch or overlap only slightly, and that functional can close a real gap."]}, "run_times": {"this_property": ["Our DFT code, r²SCAN single point with density of states (6 atoms, 480 k-points, 3,024-point k-mesh for the density of states): 21 s on 16 vCPUs (AMD EPYC)."]}}